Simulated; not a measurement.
{"formula": "Mg6NiCoO8", "space_group": "P4/mmm", "property": "effective masses", "method": {"name": "r²SCAN+U without spin–orbit coupling or phonons, as the bare bands' conductivity masses, averaged over each edge's carriers at 300 K", "program": "The DFT code and BoltzTraP2 26.3.1"}, "notes": ["A carrier's mass is the harmonic mean over directions.", "The distance to the next band is the least at one k-point, among the states within 0.1 eV of the edge.", "The masses are averaged over magnetic domains.", "The moments are held in their order, which a real crystal may have lost at 300 K. Another order, even of nearly the same energy, can halve or double a heavy mass.", "Values are capped at 50 mₑ. A heavier mass is only rough, and the interpolation's noise can make it far too light.", "The calculated cell is nearly 16 copies of a smaller one. That folds the bands, so the next band can be the same one, brought from another wavevector.", "These masses can depend strongly on the U, and with the same U two codes differed by a quarter in one of our tests. Real carriers in such a crystal may hop as small polarons, which are left out.", "The remaining notes are on the crystal's structure and ground state.", "In our tests on oxides, the gap in r²SCAN with a U missed measured ones by 0.5 eV on average, and was about as often too wide as too narrow.", "r²SCAN+U can choose the wrong magnetic order, or give one to a crystal that really has none."], "caution": "Some of these results are doubtful; see the notes after them.", "structure": {"cell": {"a": 4.21, "c": 8.411}, "sites": [["Mg", "1a", 0, 0, 0], ["Mg", "1c", 0.5, 0.5, 0], ["Mg", "4i", 0, 0.5, 0.2516], ["Ni", "1b", 0, 0, 0.5], ["Co", "1d", 0.5, 0.5, 0.5], ["O", "2e", 0, 0.5, 0.5], ["O", "2f", 0, 0.5, 0], ["O", "2g", 0, 0, 0.2504], ["O", "2h", 0.5, 0.5, 0.2474]], "relaxed_in": "r²SCAN+U (U = 2.4 eV on Ni and 2.3 eV on Co)", "starting_structure": "a calculated one from the Materials Project"}, "values": {"electron_mass_mₑ": 42, "electron_masses_by_direction_mₑ": {"in the ab plane": 29, "along c": "over 50"}, "electron_density_of_states_mass_mₑ": 21, "effective_density_of_conduction_states_at_300_K_per_cm3": 2.5e+21, "distance_to_the_next_conduction_band_of_its_spin_eV": 0.03, "hole_mass_mₑ": 4.1, "hole_masses_by_direction_mₑ": {"in the ab plane": 2.7, "along c": "over 50"}, "hole_density_of_states_mass_mₑ": 5.1, "effective_density_of_valence_states_at_300_K_per_cm3": 2.9e+20, "distance_to_the_next_valence_band_of_its_spin_eV": 0.07}, "ground_state": {"method": "r²SCAN+U", "program": "dft", "energy_above_hull_meV_per_atom": 5, "magnetic_order": "antiferromagnetic"}, "notes_on_the_results": {"notes": ["Electrons: 28.7 mₑ in the ab plane and 1200 along c, with a harmonic mean of 42.5. Their density-of-states mass, with all bands and valleys, is 21.3 mₑ. At the edge's own wavevector, the next band of its spin lies 0.26 eV higher. Among the states within 0.1 eV of the edge, that vertical distance falls to about 0.03 eV.", "Holes: 2.74 mₑ in the ab plane and 240 along c, with a harmonic mean of 4.09. Their density-of-states mass, with all bands and valleys, is 5.07 mₑ. At the edge's own wavevector, the next band of its spin lies 0.19 eV lower. Among the states within 0.1 eV of the edge, that vertical distance falls to about 0.07 eV.", "The remaining notes are on the crystal's structure and ground state.", "Another structure of this formula, one from the Materials Project in space group P4/mmm too but with its atoms arranged differently, lies 5 meV per atom below the crystal."], "on_the_method": {"known_error": "We have no test on magnets or on bands as narrow as its electrons' and holes', whose masses depend strongly on the functional and the U, and whose real carriers often hop as small polarons."}}, "run_times": {"this_property": ["r²SCAN+U single point with band energies, 4 runs (32 atoms, 140 k-points, spin-polarised): from 31 s (bands at 63 k-points) to 2.0 min (bands at 297 k-points) on 16 vCPUs (AMD EPYC), summing to 5.3 min.", "BoltzTraP2, band interpolation and Boltzmann transport (32 atoms, 14 bands, 320 irreducible k-points): 7 s on 4 vCPUs (AMD EPYC).", "Together these used 85 vCPU-minutes."]}}